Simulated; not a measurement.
{"material": "monolayer WS₂ on Ta(100)", "family": "contacts to monolayer semiconductors", "design": {"channel": "WS2", "contact": "Ta", "face": "(100)"}, "system": "monolayer WS₂ on Ta(100)", "channel": "WS₂", "contact": "Ta", "contact_structure": "bcc", "contact_face": "(100)", "method": "One unstrained sheet on a slab of the contact, relaxed in r²SCAN+rVV10 by our DFT code, with 0.1 eV of Gaussian smearing, from a structure that the learned potential PET-MAD had chosen and relaxed. The free sheet's HSE06 band edges, with spin–orbit shifts from r²SCAN in VASP, are placed by the electrostatic potential at the sheet's innermost atoms. The values are the cells' weighted mean.", "check_against_measurements": {"summary": "Against published spectra of 18 monolayers on clean conductors (such as those of Bruix et al.), hole barriers were 0.20 eV off (root mean square, and 0.64 at worst), and the change from one channel to another 0.13 eV off, while three monolayer transistors' electron barriers (Xing et al. and Liu et al.) were 0.16 to 0.63 eV under the calculated ones. The change from one contact to another is much less sure: in those spectra it was 0.23 eV off, no better than predicting no change (0.20), and in devices, mostly of thicker flakes that were calculated as one sheet, it was 0.34 eV off against 0.42, a gain that rests on one laboratory's series, with only 5 of 14 large calculated changes measured at half their size or more. One more measured contact gave no result, as its relaxation didn't settle. A later comparison, with one spectrum each of MoSSe, WSSe, PtTe₂, phosphorene, arsenene and PbI₂ (such as that of Sakano et al.), was worse: their hole barriers were 0.38 eV off (0.73 for phosphorene), and a change of channel 0.41 eV, against 0.73 for predicting none. Beyond those, only the dichalcogenides of Mo and W, PtSe₂, InSe and GaSe were compared. The other properties, the metallic compounds and most of the other contacts weren't.", "properties": {"electron barrier": {"bar": "missed, with an error of 0.23 eV in a change of contact in spectra, against 0.20 for predicting no change, though it met the bar in devices and, over all the spectra, for a change of channel", "least_change_taken_as_resolved": "0.45 eV"}, "hole barrier": {"bar": "missed, with an error of 0.23 eV in a change of contact in spectra, against 0.20 for predicting no change, though it met the bar in devices and, over all the spectra, for a change of channel", "least_change_taken_as_resolved": "0.45 eV"}}, "failed": {"a barrier's change between two contacts, against spectra": "an error in a change of 0.23 eV, against a bar of 0.40 and 0.20 for predicting no change, though it beat that against devices"}}, "limits": "This is an ideal, clean and static contact to an undoped sheet, unlike a metal that is evaporated straight onto one. The free sheet's edges are moved rigidly, which leaves out the contact's screening of the gap and the mixing of their states. Barriers read from transistors can be far lower. Only pure Fe, Co and Ni have spin, and no charge density wave is looked for, though a contact's free top layer can relax into one. The sheet can shift one thin slab's work function by up to about 0.3 eV.", "caution": "Some of these results are doubtful; see the notes after them.", "definitions": "The electron barrier is the sheet's conduction edge less the Fermi level, and the hole barrier the Fermi level less its valence edge. The spacing is between the two facing planes of atoms. The work of separation parts the two without letting either relax.", "free_sheet": {"structure": "2H", "lattice_A": [3.17, 3.17], "ionisation_energy_eV": 5.89, "electron_affinity_eV": 3.823}, "values": {"electron_barrier_eV": 0.696, "hole_barrier_eV": 1.371, "work_function_of_slab_underside_eV": 3.92, "vacuum_level_change_on_adding_sheet_eV": 0.568, "rigid_work_of_separation_J_per_m2": 2.431, "spacing_between_outer_planes_A": 2.195}, "cells": [{"contact_thickness": "5 planes", "contact_strains": [0.02, -0.0185], "area_A2": 130.5, "weight": 0.5, "values": {"electron_barrier_eV": 0.701, "hole_barrier_eV": 1.365, "work_function_of_slab_underside_eV": 3.908, "vacuum_level_change_on_adding_sheet_eV": 0.582, "rigid_work_of_separation_J_per_m2": 2.414, "spacing_between_outer_planes_A": 2.198}, "largest_force_eV_per_A": 0.013, "structure_from_learned_potential": {"cell_A": [[-9.509, 0.0, 0.0], [4.754, -13.725, 0.0], [0.0, 0.0, 25.851]], "symbols": ["W", "S", "S", "W", "S", "S", "W", "S", "S", "W", "S", "S", "W", "S", "S", "W", "S", "S", "W", "S", "S", "W", "S", "S", "W", "S", "S", "W", "S", "S", "W", "S", "S", "W", "S", "S", "W", "S", "S", "W", "S", "S", "W", "S", "S", "Ta", "Ta", "Ta", "Ta", "Ta", "Ta", "Ta", "Ta", "Ta", "Ta", "Ta", "Ta", "Ta", "Ta", "Ta", "Ta", "Ta", "Ta", "Ta", "Ta", "Ta", "Ta", "Ta", "Ta", "Ta", "Ta", "Ta", "Ta", "Ta", "Ta", "Ta", "Ta", "Ta", "Ta", "Ta", "Ta", "Ta", "Ta", "Ta", "Ta", "Ta", "Ta", "Ta", "Ta", "Ta", "Ta", "Ta", "Ta", "Ta", "Ta", "Ta", "Ta", "Ta", "Ta", "Ta", "Ta", "Ta", "Ta", "Ta", "Ta"], "positions_A": [[-4.035, -10.86, 17.278], [-3.969, -9.03, 18.821], [-4.054, -9.047, 15.707], [-5.595, -8.123, 17.307], [-5.526, -6.286, 18.824], [-5.643, -6.33, 15.635], [-7.124, -5.39, 17.283], [-7.123, -3.525, 18.813], [-7.124, -3.517, 15.722], [-8.736, -2.61, 17.263], [-8.718, -0.798, 18.829], [-8.665, -0.797, 15.666], [-0.703, -10.859, 17.279], [-0.77, -9.029, 18.822], [-0.69, -9.046, 15.706], [-2.37, -8.163, 17.235], [-2.37, -6.304, 18.751], [-2.372, -6.326, 15.664], [-3.982, -5.39, 17.212], [-3.943, -3.578, 18.781], [-3.998, -3.55, 15.595], [-5.513, -2.609, 17.264], [-5.527, -0.795, 18.828], [-5.582, -0.795, 15.668], [-7.124, 0.117, 17.281], [-7.123, 1.975, 18.803], [-7.124, 1.977, 15.737], [2.386, -10.885, 17.31], [2.384, -9.055, 18.851], [2.38, -9.107, 14.257], [0.852, -8.122, 17.306], [0.787, -6.285, 18.824], [0.901, -6.328, 15.636], [-0.758, -5.391, 17.212], [-0.795, -3.578, 18.782], [-0.745, -3.55, 15.595], [-2.369, -2.684, 17.216], [-2.368, -0.852, 18.788], [-2.371, -0.833, 15.662], [-3.955, 0.099, 17.257], [-3.929, 1.91, 18.845], [-3.91, 1.931, 15.648], [-0.782, 0.098, 17.256], [-0.808, 1.909, 18.844], [-0.829, 1.929, 15.646], [-7.132, -2.35, 13.407], [0.017, -13.665, 13.445], [-4.76, -4.623, 13.411], [-2.373, -2.293, 13.597], [-0.023, 0.063, 13.452], [-4.757, -9.128, 13.282], [-2.374, -6.871, 13.224], [0.009, -4.628, 13.412], [-2.374, -11.456, 13.236], [0.009, -9.13, 13.282], [2.384, -6.811, 13.4], [2.38, -11.435, 13.469], [-2.38, -13.742, 11.867], [0.007, -11.434, 11.81], [-4.744, -2.276, 11.908], [-2.379, -0.021, 11.877], [-4.761, -11.434, 11.812], [-4.754, -6.861, 11.793], [-2.378, -4.555, 11.872], [-0.011, -2.275, 11.91], [-2.376, -9.165, 11.775], [0.001, -6.862, 11.793], [-7.133, -4.548, 11.837], [2.378, -9.15, 11.686], [-2.377, -11.437, 10.118], [0.0, -9.15, 10.118], [-4.754, 0.0, 10.118], [2.377, -11.437, 10.118], [-4.754, -9.15, 10.118], [-4.754, -4.575, 10.118], [-2.377, -2.287, 10.118], [0.0, 0.0, 10.118], [-2.377, -6.862, 10.118], [0.0, -4.575, 10.118], [-7.132, -2.287, 10.118], [2.377, -6.862, 10.118], [-2.377, -9.15, 8.438], [0.0, -6.862, 8.438], [0.0, -11.437, 8.438], [2.377, -9.15, 8.438], [-4.754, -6.862, 8.438], [-4.754, -2.287, 8.438], [-2.377, 0.0, 8.438], [-4.754, -11.437, 8.438], [-2.377, -4.575, 8.438], [0.0, -2.287, 8.438], [-7.132, 0.0, 8.438], [-7.132, -4.575, 8.438], [-2.377, -6.862, 7.0], [0.0, -4.575, 7.0], [0.0, -9.15, 7.0], [2.377, -6.862, 7.0], [-4.754, -4.575, 7.0], [-4.754, 0.0, 7.0], [2.377, -11.437, 7.0], [-4.754, -9.15, 7.0], [-2.377, -2.287, 7.0], [0.0, 0.0, 7.0], [-2.377, -11.437, 7.0], [-7.132, -2.287, 7.0]]}, "structure_after_dft": {"cell_A": [[-9.509, 0.0, 0.0], [4.754, -13.725, 0.0], [0.0, 0.0, 25.851]], "symbols": ["W", "S", "S", "W", "S", "S", "W", "S", "S", "W", "S", "S", "W", "S", "S", "W", "S", "S", "W", "S", "S", "W", "S", "S", "W", "S", "S", "W", "S", "S", "W", "S", "S", "W", "S", "S", "W", "S", "S", "W", "S", "S", "W", "S", "S", "Ta", "Ta", "Ta", "Ta", "Ta", "Ta", "Ta", "Ta", "Ta", "Ta", "Ta", "Ta", "Ta", "Ta", "Ta", "Ta", "Ta", "Ta", "Ta", "Ta", "Ta", "Ta", "Ta", "Ta", "Ta", "Ta", "Ta", "Ta", "Ta", "Ta", "Ta", "Ta", "Ta", "Ta", "Ta", "Ta", "Ta", "Ta", "Ta", "Ta", "Ta", "Ta", "Ta", "Ta", "Ta", "Ta", "Ta", "Ta", "Ta", "Ta", "Ta", "Ta", "Ta", "Ta", "Ta", "Ta", "Ta", "Ta", "Ta", "Ta"], "positions_A": [[-4.031, -10.898, 17.281], [-3.993, -9.04, 18.799], [-4.078, -9.051, 15.713], [-5.687, -8.116, 17.295], [-5.521, -6.301, 18.814], [-5.666, -6.343, 15.612], [-7.117, -5.367, 17.273], [-7.116, -3.522, 18.811], [-7.115, -3.524, 15.658], [-8.71, -2.628, 17.237], [-8.705, -0.82, 18.81], [-8.653, -0.804, 15.625], [-0.696, -10.896, 17.283], [-0.737, -9.038, 18.801], [-0.652, -9.05, 15.716], [-2.365, -8.178, 17.246], [-2.365, -6.308, 18.735], [-2.364, -6.374, 15.673], [-3.986, -5.404, 17.19], [-3.937, -3.587, 18.754], [-3.999, -3.569, 15.564], [-5.523, -2.626, 17.236], [-5.528, -0.819, 18.812], [-5.576, -0.8, 15.63], [-7.117, 0.116, 17.268], [-7.118, 1.958, 18.813], [-7.116, 1.968, 15.728], [2.394, -10.909, 17.35], [2.391, -9.098, 18.912], [2.38, -9.108, 14.219], [0.957, -8.117, 17.297], [0.794, -6.301, 18.816], [0.937, -6.345, 15.617], [-0.742, -5.406, 17.192], [-0.788, -3.588, 18.756], [-0.728, -3.574, 15.568], [-2.362, -2.69, 17.195], [-2.361, -0.887, 18.781], [-2.363, -0.851, 15.624], [-3.937, 0.067, 17.25], [-3.932, 1.864, 18.857], [-3.882, 1.919, 15.662], [-0.786, 0.065, 17.249], [-0.791, 1.861, 18.856], [-0.84, 1.915, 15.655], [-7.138, -2.347, 13.316], [0.042, -13.674, 13.387], [-4.766, -4.616, 13.368], [-2.38, -2.31, 13.544], [-0.055, 0.061, 13.41], [-4.745, -9.14, 13.292], [-2.376, -6.858, 13.226], [0.012, -4.608, 13.36], [-2.376, -11.43, 13.236], [-0.004, -9.139, 13.292], [2.378, -6.797, 13.374], [2.378, -11.458, 13.433], [-2.379, -13.735, 11.836], [-0.009, -11.434, 11.804], [-4.749, -2.283, 11.865], [-2.379, -0.013, 11.841], [-4.745, -11.434, 11.805], [-4.739, -6.867, 11.791], [-2.378, -4.558, 11.833], [-0.01, -2.278, 11.865], [-2.376, -9.151, 11.77], [-0.013, -6.867, 11.791], [-7.132, -4.574, 11.793], [2.378, -9.148, 11.694], [-2.377, -11.437, 10.14], [0.0, -9.15, 10.14], [-4.754, 0.0, 10.14], [2.377, -11.437, 10.14], [-4.754, -9.15, 10.14], [-4.754, -4.575, 10.14], [-2.377, -2.287, 10.14], [0.0, 0.0, 10.14], [-2.377, -6.862, 10.14], [0.0, -4.575, 10.14], [-7.132, -2.287, 10.14], [2.377, -6.862, 10.14], [-2.377, -9.15, 8.475], [0.0, -6.862, 8.475], [0.0, -11.437, 8.475], [2.377, -9.15, 8.475], [-4.754, -6.862, 8.475], [-4.754, -2.287, 8.475], [-2.377, 0.0, 8.475], [-4.754, -11.437, 8.475], [-2.377, -4.575, 8.475], [0.0, -2.287, 8.475], [-7.132, 0.0, 8.475], [-7.132, -4.575, 8.475], [-2.377, -6.862, 7.045], [0.0, -4.575, 7.045], [0.0, -9.15, 7.045], [2.377, -6.862, 7.045], [-4.754, -4.575, 7.045], [-4.754, 0.0, 7.045], [2.377, -11.437, 7.045], [-4.754, -9.15, 7.045], [-2.377, -2.287, 7.045], [0.0, 0.0, 7.045], [-2.377, -11.437, 7.045], [-7.132, -2.287, 7.045]]}}, {"contact_thickness": "6 planes", "contact_strains": [0.02, -0.0185], "area_A2": 130.5, "weight": 0.5, "values": {"electron_barrier_eV": 0.69, "hole_barrier_eV": 1.376, "work_function_of_slab_underside_eV": 3.932, "vacuum_level_change_on_adding_sheet_eV": 0.553, "rigid_work_of_separation_J_per_m2": 2.447, "spacing_between_outer_planes_A": 2.192}, "largest_force_eV_per_A": 0.014, "structure_from_learned_potential": {"cell_A": [[-9.509, 0.0, 0.0], [4.754, -13.725, 0.0], [0.0, 0.0, 27.511]], "symbols": ["W", "S", "S", "W", "S", "S", "W", "S", "S", "W", "S", "S", "W", "S", "S", "W", "S", "S", "W", "S", "S", "W", "S", "S", "W", "S", "S", "W", "S", "S", "W", "S", "S", "W", "S", "S", "W", "S", "S", "W", "S", "S", "W", "S", "S", "Ta", "Ta", "Ta", "Ta", "Ta", "Ta", "Ta", "Ta", "Ta", "Ta", "Ta", "Ta", "Ta", "Ta", "Ta", "Ta", "Ta", "Ta", "Ta", "Ta", "Ta", "Ta", "Ta", "Ta", "Ta", "Ta", "Ta", "Ta", "Ta", "Ta", "Ta", "Ta", "Ta", "Ta", "Ta", "Ta", "Ta", "Ta", "Ta", "Ta", "Ta", "Ta", "Ta", "Ta", "Ta", "Ta", "Ta", "Ta", "Ta", "Ta", "Ta", "Ta", "Ta", "Ta", "Ta", "Ta", "Ta", "Ta", "Ta", "Ta", "Ta", "Ta", "Ta", "Ta", "Ta", "Ta", "Ta", "Ta", "Ta", "Ta", "Ta", "Ta"], "positions_A": [[-4.007, -10.861, 18.941], [-3.943, -9.031, 20.485], [-4.025, -9.047, 17.369], [-5.566, -8.123, 18.969], [-5.498, -6.287, 20.487], [-5.615, -6.329, 17.295], [-7.096, -5.392, 18.947], [-7.094, -3.526, 20.476], [-7.092, -3.519, 17.388], [-8.706, -2.611, 18.927], [-8.688, -0.799, 20.492], [-8.628, -0.801, 17.323], [-0.673, -10.858, 18.946], [-0.742, -9.028, 20.488], [-0.667, -9.045, 17.374], [-2.344, -8.162, 18.901], [-2.343, -6.302, 20.416], [-2.345, -6.323, 17.332], [-3.955, -5.387, 18.877], [-3.913, -3.576, 20.445], [-3.97, -3.547, 17.253], [-5.482, -2.608, 18.928], [-5.496, -0.795, 20.494], [-5.55, -0.794, 17.335], [-7.094, 0.114, 18.947], [-7.095, 1.974, 20.468], [-7.093, 1.975, 17.407], [2.417, -10.886, 18.969], [2.413, -9.057, 20.511], [2.385, -9.104, 15.919], [0.879, -8.121, 18.971], [0.816, -6.286, 20.49], [0.926, -6.328, 17.302], [-0.73, -5.39, 18.878], [-0.766, -3.576, 20.447], [-0.718, -3.55, 17.26], [-2.339, -2.682, 18.88], [-2.335, -0.851, 20.45], [-2.342, -0.832, 17.324], [-3.923, 0.101, 18.922], [-3.896, 1.912, 20.509], [-3.884, 1.931, 17.314], [-0.748, 0.096, 18.916], [-0.778, 1.907, 20.504], [-0.794, 1.927, 17.299], [-7.138, -2.346, 15.077], [0.014, -13.668, 15.102], [-4.762, -4.632, 15.084], [-2.376, -2.304, 15.269], [-0.038, 0.081, 15.141], [-4.752, -9.128, 14.95], [-2.37, -6.877, 14.896], [0.012, -4.625, 15.076], [-2.371, -11.455, 14.906], [0.012, -9.129, 14.947], [2.386, -6.805, 15.07], [2.381, -11.435, 15.14], [-2.383, -13.738, 13.527], [0.01, -11.432, 13.463], [-4.746, -2.278, 13.567], [-2.38, -0.02, 13.533], [-4.761, -11.431, 13.463], [-4.752, -6.863, 13.446], [-2.377, -4.56, 13.532], [-0.014, -2.271, 13.571], [-2.374, -9.166, 13.426], [0.005, -6.863, 13.447], [-7.132, -4.544, 13.495], [2.38, -9.15, 13.34], [-2.377, -11.437, 11.828], [0.0, -9.15, 11.828], [-4.754, 0.0, 11.828], [2.377, -11.437, 11.828], [-4.754, -9.15, 11.828], [-4.754, -4.575, 11.828], [-2.377, -2.287, 11.828], [0.0, 0.0, 11.828], [-2.377, -6.862, 11.828], [0.0, -4.575, 11.828], [-7.132, -2.287, 11.828], [2.377, -6.862, 11.828], [-2.377, -9.15, 10.104], [0.0, -6.862, 10.104], [0.0, -11.437, 10.104], [2.377, -9.15, 10.104], [-4.754, -6.862, 10.104], [-4.754, -2.287, 10.104], [-2.377, 0.0, 10.104], [-4.754, -11.437, 10.104], [-2.377, -4.575, 10.104], [0.0, -2.287, 10.104], [-7.132, 0.0, 10.104], [-7.132, -4.575, 10.104], [-2.377, -6.862, 8.442], [0.0, -4.575, 8.442], [0.0, -9.15, 8.442], [2.377, -6.862, 8.442], [-4.754, -4.575, 8.442], [-4.754, 0.0, 8.442], [2.377, -11.437, 8.442], [-4.754, -9.15, 8.442], [-2.377, -2.287, 8.442], [0.0, 0.0, 8.442], [-2.377, -11.437, 8.442], [-7.132, -2.287, 8.442], [-2.377, -4.575, 7.0], [0.0, -2.287, 7.0], [0.0, -6.862, 7.0], [-7.132, -4.575, 7.0], [-4.754, -2.287, 7.0], [0.0, -11.437, 7.0], [2.377, -9.15, 7.0], [-4.754, -6.862, 7.0], [-2.377, 0.0, 7.0], [-4.754, -11.437, 7.0], [-2.377, -9.15, 7.0], [-7.132, 0.0, 7.0]]}, "structure_after_dft": {"cell_A": [[-9.509, 0.0, 0.0], [4.754, -13.725, 0.0], [0.0, 0.0, 27.511]], "symbols": ["W", "S", "S", "W", "S", "S", "W", "S", "S", "W", "S", "S", "W", "S", "S", "W", "S", "S", "W", "S", "S", "W", "S", "S", "W", "S", "S", "W", "S", "S", "W", "S", "S", "W", "S", "S", "W", "S", "S", "W", "S", "S", "W", "S", "S", "Ta", "Ta", "Ta", "Ta", "Ta", "Ta", "Ta", "Ta", "Ta", "Ta", "Ta", "Ta", "Ta", "Ta", "Ta", "Ta", "Ta", "Ta", "Ta", "Ta", "Ta", "Ta", "Ta", "Ta", "Ta", "Ta", "Ta", "Ta", "Ta", "Ta", "Ta", "Ta", "Ta", "Ta", "Ta", "Ta", "Ta", "Ta", "Ta", "Ta", "Ta", "Ta", "Ta", "Ta", "Ta", "Ta", "Ta", "Ta", "Ta", "Ta", "Ta", "Ta", "Ta", "Ta", "Ta", "Ta", "Ta", "Ta", "Ta", "Ta", "Ta", "Ta", "Ta", "Ta", "Ta", "Ta", "Ta", "Ta", "Ta", "Ta", "Ta", "Ta"], "positions_A": [[-4.005, -10.875, 18.948], [-3.971, -9.01, 20.46], [-4.05, -9.021, 17.376], [-5.666, -8.081, 18.951], [-5.492, -6.271, 20.472], [-5.64, -6.311, 17.26], [-7.088, -5.34, 18.932], [-7.084, -3.494, 20.47], [-7.081, -3.491, 17.323], [-8.685, -2.599, 18.898], [-8.672, -0.797, 20.478], [-8.617, -0.778, 17.284], [-0.662, -10.866, 18.953], [-0.709, -9.006, 20.468], [-0.63, -9.018, 17.385], [-2.339, -8.149, 18.913], [-2.34, -6.274, 20.394], [-2.337, -6.343, 17.34], [-3.963, -5.37, 18.848], [-3.904, -3.558, 20.416], [-3.967, -3.53, 17.211], [-5.485, -2.592, 18.898], [-5.496, -0.793, 20.483], [-5.54, -0.767, 17.299], [-7.085, 0.14, 18.936], [-7.087, 1.986, 20.48], [-7.082, 1.992, 17.398], [2.433, -10.886, 19.025], [2.42, -9.065, 20.576], [2.387, -9.105, 15.886], [0.987, -8.08, 18.961], [0.823, -6.268, 20.478], [0.962, -6.315, 17.274], [-0.71, -5.374, 18.854], [-0.759, -3.559, 20.42], [-0.701, -3.542, 17.226], [-2.329, -2.658, 18.858], [-2.327, -0.859, 20.446], [-2.334, -0.816, 17.278], [-3.907, 0.095, 18.92], [-3.902, 1.892, 20.529], [-3.842, 1.954, 17.344], [-0.75, 0.09, 18.913], [-0.754, 1.882, 20.528], [-0.811, 1.939, 17.321], [-7.147, -2.342, 14.98], [0.047, -13.684, 15.033], [-4.757, -4.625, 15.044], [-2.378, -2.31, 15.226], [-0.073, 0.071, 15.094], [-4.743, -9.131, 14.964], [-2.375, -6.866, 14.898], [0.005, -4.606, 15.024], [-2.38, -11.425, 14.905], [0.005, -9.128, 14.962], [2.381, -6.801, 15.038], [2.379, -11.45, 15.091], [-2.382, -13.733, 13.484], [-0.008, -11.438, 13.455], [-4.748, -2.29, 13.515], [-2.378, -0.019, 13.496], [-4.746, -11.438, 13.456], [-4.743, -6.863, 13.436], [-2.378, -4.558, 13.482], [-0.013, -2.276, 13.515], [-2.374, -9.15, 13.431], [-0.007, -6.861, 13.437], [-7.132, -4.567, 13.45], [2.379, -9.153, 13.346], [-2.377, -11.437, 11.837], [0.0, -9.15, 11.837], [-4.754, 0.0, 11.837], [2.377, -11.437, 11.837], [-4.754, -9.15, 11.837], [-4.754, -4.575, 11.837], [-2.377, -2.287, 11.837], [0.0, 0.0, 11.837], [-2.377, -6.862, 11.837], [0.0, -4.575, 11.837], [-7.132, -2.287, 11.837], [2.377, -6.862, 11.837], [-2.377, -9.15, 10.122], [0.0, -6.862, 10.122], [0.0, -11.437, 10.122], [2.377, -9.15, 10.122], [-4.754, -6.862, 10.122], [-4.754, -2.287, 10.122], [-2.377, 0.0, 10.122], [-4.754, -11.437, 10.122], [-2.377, -4.575, 10.122], [0.0, -2.287, 10.122], [-7.132, 0.0, 10.122], [-7.132, -4.575, 10.122], [-2.377, -6.862, 8.489], [0.0, -4.575, 8.489], [0.0, -9.15, 8.489], [2.377, -6.862, 8.489], [-4.754, -4.575, 8.489], [-4.754, 0.0, 8.489], [2.377, -11.437, 8.489], [-4.754, -9.15, 8.489], [-2.377, -2.287, 8.489], [0.0, 0.0, 8.489], [-2.377, -11.437, 8.489], [-7.132, -2.287, 8.489], [-2.377, -4.575, 7.043], [0.0, -2.287, 7.043], [0.0, -6.862, 7.043], [-7.132, -4.575, 7.043], [-4.754, -2.287, 7.043], [0.0, -11.437, 7.043], [2.377, -9.15, 7.043], [-4.754, -6.862, 7.043], [-2.377, 0.0, 7.043], [-4.754, -11.437, 7.043], [-2.377, -9.15, 7.043], [-7.132, 0.0, 7.043]]}}], "notes_on_the_results": {"notes": ["in the first cell, the atoms of the sheet's lowest plane lie from 0.87 to 2.38 Å over the contact's top plane, and the barriers are means over places that differ by up to 0.66 eV", "in the second cell, the atoms of the sheet's lowest plane lie from 0.86 to 2.38 Å over the contact's top plane, and the barriers are means over places that differ by up to 0.68 eV", "a bond in the sheet has changed by over 10%, so the barriers only say where the free sheet's edges would lie"]}, "run_times": ["starting structure from the learned potential PET-MAD, 2 runs (105 to 117 atoms): 89 to 109 s each on 16 vCPUs (Intel Xeon).", "r²SCAN+rVV10 relaxation in our DFT code, 2 runs (105 to 117 atoms): 387 to 528 s each on 60 vCPUs (AMD EPYC).", "r²SCAN+rVV10 single point in our DFT code, 2 runs (105 to 117 atoms): 119 to 167 s each on 60 vCPUs (AMD EPYC).", "r²SCAN+rVV10 single points on the whole and its two parts in our DFT code, 2 runs (105 to 117 atoms): 184 to 213 s each on 60 vCPUs (AMD EPYC)."]}